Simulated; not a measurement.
{"conductor": "NiAl (CsCl type)", "space_group": "Pm-3m (221)", "shape": "a free-standing (110) film", "atoms_in_the_bare_cut's_repeat": "Al3Ni3", "cover_on_the_upper_face": "H", "nominal_thickness_nm_at_r²SCAN's_lattice": 0.61, "series": ["The (110) films of NiAl (CsCl type), with H on the upper face", "Covers on the 0.61 nm (110) film of NiAl (CsCl type)"], "about": "The ballistic conductance counts the channels that are open along the current, with the atoms at rest. It's the most that this perfect periodic structure could pass, with ideal contacts, and isn't a resistivity: a real line conducts far less once it's longer than a mean free path, and roughness can scatter its surface's states most.", "method": "Plane-wave PAW DFT in VASP, in r²SCAN, PBEsol and RPBE, at 450 eV, with the datasets H, Al and Ni, about 13 Å of vacuum and no dipole correction. The structure is r²SCAN's, and in PBEsol and RPBE it's scaled evenly to that method's own bulk volume, without being relaxed again. The self-consistent run, which gives the work function, has a Gaussian smearing of 0.06 eV, and k-points that span 60 Å or more. In its fixed potential we took the bands and their slopes at 2322 k-points in r²SCAN, on a mesh that is 4 times as fine near the Fermi level. Our own script then continued each level linearly across its cell of that mesh, found the chemical potential at 300 K, and averaged the number of open channels over the electrons' energies. The bulk's values are calculated likewise, along the same direction. The nominal thickness is that of a layer that holds the conductor's atoms at the bulk's mean volume for an atom. The adsorption energy is over the bare film and half of a molecule of H2, at 0 K and with no zero-point energy, so a negative one binds. 1 fΩ m² is 10⁻¹⁵ Ω m², and one quantum is 77.5 µS.", "structure_found_by": "It's a flat cut through the crystal. It keeps r²SCAN's bulk lattice along its plane, in the shortest repeat. PBEsol relaxed all its atoms, both as cut and from a shaken start with no symmetry. The shaken one ended no lower, to within 4 meV, so r²SCAN then relaxed the other. Longer repeats and other packings weren't searched, so it needn't be the lowest form, and a real film might reconstruct or break up. One H atom in each repeat was then set on the upper face at 6 places in turn, and the whole film was shaken and relaxed in PBEsol. Those ended up to 1.00 eV apart, and r²SCAN relaxed the lowest, in any symmetry that it nearly had and that cost it no energy. It did the same for the next that was over 0.02 eV higher, and this is the lower of the two. Other coverages, other orders and starts beneath the face weren't tried. The cover has one atom in each repeat of the bare film, or 8.6 per nm². It's perfectly ordered, so it changes the bands but scatters nothing. Its atoms lie 2.9 Å apart, in rows that are 4.0 Å apart and run at 0° to [001] and 90° to [1-10]. r²SCAN's relaxation has 0.1 eV of smearing, and k-points that span 40 Å or more. With those it also tried a start with parallel moments and one with mixed signs. No moment of 0.1 μB stayed that lowers the cell by 3 meV, so the final runs start with no spin.", "tests": "Our sums gave free electrons' exact conductance within 1% in one, two and three dimensions, but they can miscount at a node or a small gap, usually upwards, unless the mesh there is very fine. Several metals' bulk conductances are within about 1% of those that a second code, our DFT code, gave by another method, and CoSi's and CuAl2's within 3%. A finer mesh moved most tested bulks' by at most about 1%. In seven films, of Cu, Ru, Mo, NiAl, MoP, CoSi and NbAs, a cutoff of 600 eV, 5 Å more vacuum, denser k-points or a finer mesh for the bands moved r²SCAN's conductance by at most 1.1%, its excess energy by 0.4% and its work function by 0.03 eV (0.7%). ", "lab_check": "The conductance hasn't been checked against measurements. The work functions missed our check, on 24 clean faces of ten elements, in films of 1.5 nm or more, against Derry, Kern and Worth's recommended values (as arXiv:1902.07811 quotes them). On average r²SCAN's were 0.28 eV (5.9%) off, PBEsol's 0.20 eV (4.2%) and RPBE's 0.41 eV (8.7%), mostly too low, where our mark was 5%. Their changes between faces were 38 to 43% off, against a mark of 35%, though about 89% had the right sign.", "results": {"r²SCAN": {"ballistic_conductance_along": {"[001]": {"in_quanta_of_2e2_over_h_per_nm_of_width": 6.71, "per_area_of_the_cross_section_per_fOhm_m2": 0.856, "the_bulk's_per_fOhm_m2": 0.988, "over_the_bulk's": 0.867, "over_the_bare_film's": 0.72, "quanta_with_the_chemical_potential_shifted_by_eV": {"-0.2": 8.69, "-0.1": 7.71, "+0.1": 6.73, "+0.2": 6.54}, "conductivity_over_the_bulk's_if_all_states_had_one_lifetime": 0.667}, "[1-10]": {"in_quanta_of_2e2_over_h_per_nm_of_width": 5.55, "per_area_of_the_cross_section_per_fOhm_m2": 0.708, "the_bulk's_per_fOhm_m2": 1.03, "over_the_bulk's": 0.689, "over_the_bare_film's": 0.833, "quanta_with_the_chemical_potential_shifted_by_eV": {"-0.2": 5.17, "-0.1": 5.55, "+0.1": 6.27, "+0.2": 6.16}, "conductivity_over_the_bulk's_if_all_states_had_one_lifetime": 0.541}}, "density_of_states_at_the_chemical_potential_per_eV_and_atom_of_the_conductor": 0.477, "the_bulk's_density_of_states": 0.391, "mean_of_the_two_faces'_work_functions_eV": 4.61, "adsorption_energy_eV_per_atom": -0.36}, "PBEsol": {"lengths_scaled_by": 1.0003, "ballistic_conductance_along": {"[001]": {"in_quanta_of_2e2_over_h_per_nm_of_width": 7.21, "per_area_of_the_cross_section_per_fOhm_m2": 0.919, "the_bulk's_per_fOhm_m2": 0.995, "over_the_bulk's": 0.924, "over_the_bare_film's": 0.766, "quanta_with_the_chemical_potential_shifted_by_eV": {"-0.2": 8.89, "-0.1": 8.24, "+0.1": 6.94, "+0.2": 6.61}, "conductivity_over_the_bulk's_if_all_states_had_one_lifetime": 0.693}, "[1-10]": {"in_quanta_of_2e2_over_h_per_nm_of_width": 6.14, "per_area_of_the_cross_section_per_fOhm_m2": 0.784, "the_bulk's_per_fOhm_m2": 1.03, "over_the_bulk's": 0.76, "over_the_bare_film's": 0.89, "quanta_with_the_chemical_potential_shifted_by_eV": {"-0.2": 5.28, "-0.1": 5.88, "+0.1": 6.4, "+0.2": 6.18}, "conductivity_over_the_bulk's_if_all_states_had_one_lifetime": 0.572}}, "density_of_states_at_the_chemical_potential_per_eV_and_atom_of_the_conductor": 0.567, "the_bulk's_density_of_states": 0.401, "mean_of_the_two_faces'_work_functions_eV": 4.64, "adsorption_energy_eV_per_atom": -0.47}, "RPBE": {"lengths_scaled_by": 1.0186, "ballistic_conductance_along": {"[001]": {"in_quanta_of_2e2_over_h_per_nm_of_width": 7.22, "per_area_of_the_cross_section_per_fOhm_m2": 0.905, "the_bulk's_per_fOhm_m2": 0.966, "over_the_bulk's": 0.937, "over_the_bare_film's": 0.788, "quanta_with_the_chemical_potential_shifted_by_eV": {"-0.2": 8.16, "-0.1": 8.17, "+0.1": 6.84, "+0.2": 6.25}, "conductivity_over_the_bulk's_if_all_states_had_one_lifetime": 0.69}, "[1-10]": {"in_quanta_of_2e2_over_h_per_nm_of_width": 6.19, "per_area_of_the_cross_section_per_fOhm_m2": 0.775, "the_bulk's_per_fOhm_m2": 0.997, "over_the_bulk's": 0.777, "over_the_bare_film's": 0.887, "quanta_with_the_chemical_potential_shifted_by_eV": {"-0.2": 5.13, "-0.1": 5.82, "+0.1": 6.23, "+0.2": 5.96}, "conductivity_over_the_bulk's_if_all_states_had_one_lifetime": 0.571}}, "density_of_states_at_the_chemical_potential_per_eV_and_atom_of_the_conductor": 0.628, "the_bulk's_density_of_states": 0.425, "mean_of_the_two_faces'_work_functions_eV": 4.46, "adsorption_energy_eV_per_atom": -0.13}}, "agreement_on_the_conductance_per_area": {"[001]": {"range_across_methods_as_percent_of_their_mean": 7, "it_is": "below the bulk's in every method"}, "[1-10]": {"range_across_methods_as_percent_of_their_mean": 10, "it_is": "below the bulk's in every method"}}, "inside_the_film": {"about": "In r²SCAN. The shares of the conductance along [001] weigh each state by its projections on the atoms' spheres, which favour d orbitals.", "layers": 3, "spacings_of_the_top_layers_in_the_bulk_and_here_A": [[2.023, 2.006], [2.023, 2.025]], "the_cover": {"atoms_per_nm2": 8.6, "height_over_the_conductor's_highest_atom_A": 0.88, "bonds_within_1.25_times_its_shortest_A": {"Ni": [1.7, 1.7]}, "percent_of_the_conductance": 0.7}, "percent_of_the_conductance_by_layer_from_the_top": [["AlNi", 26.6], ["AlNi", 33.7], ["AlNi", 39.0]]}, "structure_in_r²SCAN": {"repeat_A": [[2.8616, 0.0, 0.0], [0.0, 4.0469, 0.0]], "currents'_directions": {"[001]": [1.0, 0.0, 0.0], "[1-10]": [0.0, 1.0, 0.0]}, "atoms_A": [["Al", 1.435, 2.076, 7.301], ["Ni", 0.004, 0.052, 7.438], ["Al", 1.435, 0.052, 9.342], ["Ni", 0.004, 2.076, 9.448], ["Al", 1.435, 2.076, 11.418], ["Ni", 0.004, 0.052, 11.384], ["H", 1.435, 0.052, 12.295]]}, "run_times": ["r²SCAN relaxation of a bulk crystal, in VASP, 2 runs (2 atoms): 11 to 27 s each on 16 vCPUs (AMD EPYC).", "r²SCAN bands of a bulk crystal, in VASP (2 atoms): 209 s on 16 vCPUs (AMD EPYC).", "PBEsol relaxation of a bulk crystal, in VASP, 2 runs (2 atoms): 7 to 8 s each on 16 vCPUs (AMD EPYC).", "PBEsol bands of a bulk crystal, in VASP (2 atoms): 84 s on 16 vCPUs (AMD EPYC).", "RPBE relaxation of a bulk crystal, in VASP, 2 runs (2 atoms): 8 to 10 s each on 16 vCPUs (AMD EPYC).", "RPBE bands of a bulk crystal, in VASP (2 atoms): 85 s on 16 vCPUs (AMD EPYC).", "PBEsol relaxation of a film, in VASP, 10 runs (6 to 7 atoms): 25 to 432 s each on 16 vCPUs (AMD EPYC, Intel Xeon).", "r²SCAN relaxation of a film, in VASP, 3 runs (6 to 7 atoms): 82 to 187 s each on 16 vCPUs (AMD EPYC).", "r²SCAN single point of a film, in VASP, 7 runs (6 to 7 atoms): 106 to 351 s each on 16 vCPUs (AMD EPYC).", "r²SCAN bands of a film, in VASP, 2 runs (6 to 7 atoms): 2,039 to 3,247 s each on 16 vCPUs (Intel Xeon).", "r²SCAN single point of a bulk crystal, in VASP (2 atoms): 75 s on 16 vCPUs (AMD EPYC).", "PBEsol bands of a film, in VASP, 2 runs (6 to 7 atoms): 805 to 961 s each on 16 vCPUs (AMD EPYC, Intel Xeon).", "PBEsol single point of a bulk crystal, in VASP (2 atoms): 38 s on 16 vCPUs (AMD EPYC).", "RPBE bands of a film, in VASP, 2 runs (6 to 7 atoms): 571 to 658 s each on 16 vCPUs (AMD EPYC).", "RPBE single point of a bulk crystal, in VASP (2 atoms): 42 s on 16 vCPUs (AMD EPYC).", "r²SCAN relaxation of a molecule, in VASP, 2 runs (2 atoms): 26 to 31 s each on 16 vCPUs (AMD EPYC).", "r²SCAN single point of a molecule, in VASP (2 atoms): 12 s on 16 vCPUs (AMD EPYC).", "PBEsol single point of a film, in VASP (6 atoms): 57 s on 16 vCPUs (AMD EPYC).", "PBEsol relaxation of a molecule, in VASP, 2 runs (2 atoms): 6 to 11 s each on 16 vCPUs (AMD EPYC, Intel Xeon).", "PBEsol single point of a molecule, in VASP (2 atoms): 7 s on 16 vCPUs (AMD EPYC).", "RPBE single point of a film, in VASP (6 atoms): 58 s on 16 vCPUs (AMD EPYC).", "RPBE relaxation of a molecule, in VASP, 2 runs (2 atoms): 6 to 25 s each on 16 vCPUs (AMD EPYC).", "RPBE single point of a molecule, in VASP (2 atoms): 8 s on 16 vCPUs (AMD EPYC)."]}